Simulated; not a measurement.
{"formula": "Na3Cr2PuS6", "space_group": "C2/m", "property": "refractive index and optical absorption", "method": {"name": "r²SCAN by independent particles, moved to HSE06's gap, without excitons, local fields, phonons or spin–orbit coupling", "program": "dft", "known_error": "In our test on PbTe, whose gap spin–orbit coupling nearly closes, this method falsely made it a solar cell of 28% efficiency."}, "notes": ["Spin–orbit coupling, which is left out, splits a partly filled f shell, and may change the gap and this spectrum markedly.", "HSE06 can open a false gap in a magnetic chalcogenide, pnictide or intermetallic compound of V, Cr, Fe, Co or Ni that is really a metal, or make a real gap far too wide: in one of our tests three times the measured one.", "The onsets share the error of HSE06's gap. We have no test on such magnets, and in our tests on four magnetic dioxides of actinides HSE06 missed the measured gap by 0.3 eV on average.", "Coordinates of k are in the reciprocal axes of the conventional cell.", "The remaining notes are on the crystal's structure and ground state.", "A partly filled 5f shell has several states in r²SCAN, and a calculation can end in one that is up to 0.1 eV per atom above the lowest, with another gap and another ranking of the magnetic orders.", "r²SCAN puts the filled 5f levels of plutonium too high and the empty ones too low, so the real gap may be much wider than r²SCAN's.", "The ground state's two gaps alone don't show whether spin–orbit coupling has inverted the bands.", "With spin–orbit coupling a gap in r²SCAN is usually too narrow, unless the bands are inverted, so it needn't be nearer the real one than the gap without.", "r²SCAN can choose the wrong magnetic order, or give one to a crystal that really has none."], "caution": "Some of these results are doubtful; see the notes after them.", "values": {"refractive_index_at_long_wavelengths": 2.49, "electronic_permittivity": 6.22, "refractive_index_at_589_nm": 3.14, "refractive_index_at_589_nm_by_polarisation": {"nearly perpendicular to the ab plane": 2.43, "along b": 3.34, "at 3° from a": 3.56}, "birefringence_at_long_wavelengths": 0.347, "birefringence_at_589_nm": 1.128, "abbe_number": null, "onset_of_direct_absorption_at_1_per_μm_eV": 2.01, "onset_above_band_gap_eV": 0.41, "onset_of_direct_absorption_at_10_per_μm_eV": 2.13, "direct_absorption_at_589_nm_per_μm": 6.9, "efficiency_of_an_ideal_solar_cell_0.5_μm_thick_by_direct_absorption_percent": 18.6}, "structure": {"cell": {"a": 6.419, "b": 11.173, "c": 6.971, "beta": 108.49}, "sites": [["Na", "2a", 0, 0, 0], ["Na", "4g", 0, 0.339, 0], ["Cr", "4h", 0, 0.1672, 0.5], ["Pu", "2d", 0, 0.5, 0.5], ["S", "4i", 0.2066, 0, 0.7149], ["S", "8j", 0.2465, 0.1827, 0.2897]], "relaxed_in": "r²SCAN", "starting_structure": "a calculated one from the Alexandria database"}, "ground_state": {"method": "r²SCAN", "program": "dft", "energy_above_hull_meV_per_atom": 44, "magnetic_order": "ferromagnetic", "kind_of_order_is_decided_in_this_method": false}, "notes_on_the_results": {"notes": ["Spin–orbit coupling takes much of r²SCAN's gap, so this spectrum, which lacks it, may be far from the real one.", "Every transition is moved up by 1.40 eV, which makes the least direct gap 1.85 eV, as in HSE06. The band gap in HSE06 is 1.60 eV, and without phonons nothing is absorbed between the two.", "The transition across r²SCAN's least direct gap, at the zone-boundary point k = (0, 1, 0.5), is forbidden or nearly so: its Kane energy 2|p|²/m is under 0.01 eV. The first transition at that point whose mean Kane energy is 1 eV or more lies 2.49 eV higher.", "Some polarisation reaches 1 per μm at 1.90 eV, and at 2.23 eV all of them do, a spread of 0.32 eV. The first polarisation lies at 16° from a and the last perpendicular to the ab plane, 76° apart.", "Up to 9 eV, the mean ε₂, smoothed by 0.1 eV, has peaks of 3.8 at 2.6 eV, 8.5 at 4.9 eV and 7.0 at 5.9 eV.", "Light of 589 nm lies above the direct gap, so the index there is the real part of a complex one, which we haven't tested and which can change fast with the wavelength. The mean index doesn't rise from 656 nm to 486, where it is 2.82 and 2.73, so it has no Abbe number.", "Sunlight (AM1.5G) offers 25.3 mA/cm² above the band gap of 1.60 eV, of which a film 500 nm thick on a mirror, with no reflection at its front, absorbs 15.6 by direct transitions. With only the radiative loss of a perfect absorber with that gap, a film's efficiency would be 18.6%. That is as uncertain as the absorption near the edge.", "The shift exceeds the gap that it corrects, so the strength of the absorption near the edge is uncertain. Where that absorption is strong, the index is uncertain too, even at long wavelengths. In a magnet one shift for all transitions is crude, and those within an ion's own shell, which colour many such crystals, are missing. With Pu, spin–orbit coupling could lower the edge by anything from almost nothing to about 1.2 eV, and no value from this spectrum is corrected for that. If p, d or f levels of Pu form a band edge, spin–orbit coupling mixes them, which can brighten a weak or forbidden transition, though not one that parity forbids, and can shrink the spread between polarisations. r²SCAN misplaces the f levels of Pu, so the transitions from or to them are unreliable.", "The remaining notes are on the crystal's structure and ground state.", "The ground state's moments on plutonium are the spins alone, without the orbital moments that spin–orbit coupling brings. The real moments on plutonium, and their order, may be quite different, or they may vanish.", "The magnetic order is undecided, since the lowest states are too close to rank with confidence.", "The gap depends on the order: in r²SCAN and on the same k-points, another state, with opposed spins and no net moment, has a gap that is 0.16 eV wider."]}, "run_times": {"this_property": ["HSE06 single point with band energies, 2 runs (12 atoms, 36 k-points, bands at 6 k-points, spin-polarised): 2.9 to 4.4 min each on 16 vCPUs.", "PBEsol+U single point, 3 runs (12 atoms, 18 k-points, spin-polarised): 15 to 23 s each on 4 vCPUs, summing to 58 s.", "PBEsol+U search for the lowest filling of the orbitals (12 atoms, 18 k-points, spin-polarised, light settings): 88 s on 4 vCPUs (Intel Xeon).", "r²SCAN single point with independent-particle optics, 2 runs (12 atoms, 192 k-points, spin-polarised): 3.1 min (1 k-point for the optics, 37 empty bands) and 15 min (69 empty bands, k·p interpolation between the k-points) on 16 vCPUs.", "Together these used 7.0 vCPU-hours."]}}